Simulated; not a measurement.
{"formula": "FrTcO4", "space_group": "I4_1/amd", "property": "refractive index and optical absorption", "method": {"name": "r²SCAN by independent particles, moved to HSE06's gap, without excitons, local fields, phonons or spin–orbit coupling", "program": "dft", "known_error": "In our tests on 54 crystals with direct gaps over 1.2 eV, it missed the refractive index measured below the gap by 3% on average, while Abbe numbers were about a quarter too high, and absorption near the edge was often only half the measured."}, "notes": ["The onsets share the error of HSE06's gap. In our tests on 35 oxides of early transition metals to which it gave over 4 eV, HSE06's gap was always wider than the measured one, mostly an edge of absorption, by 1.0 eV on average.", "The remaining notes are on the crystal's structure and ground state.", "Nearly all the compounds of Fr from which the hull is built are copies of like elements' compounds, so a missing competing phase is likelier than usual.", "The gap in r²SCAN is typically 20 to 30% too narrow, by our tests."], "values": {"refractive_index_at_long_wavelengths": 1.85, "electronic_permittivity": 3.42, "refractive_index_at_589_nm": 1.9, "refractive_index_at_589_nm_by_polarisation": {"across c": 1.9, "along c": 1.88}, "birefringence_at_long_wavelengths": 0.017, "birefringence_at_589_nm": 0.019, "abbe_number": 25, "onset_of_direct_absorption_at_1_per_μm_eV": 5.1, "onset_above_band_gap_eV": 0.08, "onset_of_direct_absorption_at_10_per_μm_eV": 5.17, "direct_absorption_at_589_nm_per_μm": 0, "efficiency_of_an_ideal_solar_cell_0.5_μm_thick_by_direct_absorption_percent": 0.0}, "structure": {"origin_choice": 2, "cell": {"a": 5.918, "c": 15.098}, "sites": [["Fr", "4a", 0, 0.75, 0.125], ["Tc", "4b", 0, 0.25, 0.375], ["O", "16h", 0, 0.0122, 0.3102]], "relaxed_in": "r²SCAN", "starting_structure": "a guess, made by putting other elements into another crystal's structure, with its cell estimated from like compounds, by learned potentials and a fit to DFT's volumes"}, "ground_state": {"method": "r²SCAN", "program": "dft", "energy_above_hull_meV_per_atom": 0, "magnetic_order": "none"}, "notes_on_the_results": {"notes": ["Every transition is moved up by 1.04 eV, which makes the least direct gap 5.02 eV, as in HSE06. That is also its band gap.", "The transition across r²SCAN's least direct gap, at Γ, is forbidden or nearly so: its Kane energy 2|p|²/m is under 0.01 eV. The first transition at that point whose mean Kane energy is 1 eV or more lies 0.20 eV higher.", "The polarisations' onsets lie close together: their spread, from where one reaches 1 per μm to where all do, is 0.04 eV.", "Up to 12 eV, the mean ε₂, smoothed by 0.1 eV, has peaks of 8.0 at 5.4 eV, 5.2 at 7.8 eV, 6.3 at 9.1 eV and 3.2 at 11.3 eV.", "The remaining notes are on the crystal's structure and ground state.", "The crystal's relaxation began in space group I4_1/a with 12 atoms in the primitive cell, and ended within 0.03 Å of the higher symmetry of space group I4_1/amd."]}, "run_times": {"this_property": ["HSE06 single point with band energies (12 atoms, 32 k-points, bands at 3 k-points): 29 s on 16 vCPUs (Intel Xeon).", "r²SCAN single point with independent-particle optics, 2 runs (12 atoms, 75 k-points): 29 s (1 k-point for the optics, 36 empty bands) and 3.1 min (60 empty bands, k·p interpolation between the k-points) on 4 vCPUs (Intel Xeon).", "Together these used 22 vCPU-minutes."]}}